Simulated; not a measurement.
{"formula": "Na3P3O6N3H3·H2O", "space_group": "C2", "property": "Bader charges", "method": {"name": "r²SCAN, with Bader's analysis of the density", "program": "our DFT code", "known_error": "In our tests on over 100 crystals, our DFT code's and VASP's mean charges of an element differed by 0.01 e in the median, and by about 0.3 e at most, in perchlorates, where our DFT code's match a calculation with all the electrons."}, "notes": ["Sites are numbered by element in the order of the structure's list, and are given only where an element's atoms differ by 0.05 e or more.", "A Bader charge is not an oxidation state: in a salt it's usually smaller, and in an alloy it also counts how the atoms share the space.", "Our own script averages the atoms' charges, and gives any maximum of the density on a bond between two like atoms of a non-metal or metalloid to those atoms.", "The remaining notes are on the crystal's structure and ground state.", "The gap in r²SCAN is typically 20 to 30% too narrow, by our tests."], "values": {"mean_charges_e": {"Na": 0.9, "P": 3.76, "O": -1.54, "N": -1.97, "H": 0.54}, "charges_of_unlike_sites_e": {"O1": -1.3, "O2": -1.32, "O3": -1.57, "O4": -1.56, "O5": -1.58, "O6": -1.59, "O7": -1.57, "O8": -1.58, "H1": 0.63, "H2": 0.62, "H3": 0.49, "H4": 0.48, "H5": 0.45}, "mean_basin_volumes_Å3": {"Na": 8.7, "P": 3.2, "O": 17.9, "N": 15.9, "H": 2.2}}, "structure": {"cell": {"a": 9.814, "b": 12.214, "c": 7.627, "beta": 104.12}, "sites": [["Na", "2a", 0, 0, 0], ["Na", "2a", 0, 0.3001, 0], ["Na", "4c", 0.12, 0.1569, 0.3839], ["Na", "4c", 0.2244, 0.4468, 0.4306], ["P", "4c", 0.1386, 0.5338, 0.8076], ["P", "4c", 0.1451, 0.7758, 0.8291], ["P", "4c", 0.2293, 0.1463, 0.8431], ["O", "2b", 0, 0.3017, 0.5], ["O", "2b", 0, 0.9911, 0.5], ["O", "4c", 0.0186, 0.4523, 0.7657], ["O", "4c", 0.032, 0.8619, 0.792], ["O", "4c", 0.0787, 0.1488, 0.8541], ["O", "4c", 0.224, 0.2937, 0.2368], ["O", "4c", 0.2355, 0.6353, 0.3368], ["O", "4c", 0.2363, 0.0143, 0.2687], ["N", "4c", 0.0708, 0.6575, 0.7418], ["N", "4c", 0.192, 0.7593, 0.0551], ["N", "4c", 0.1916, 0.5385, 0.0345], ["H", "4c", 0.0101, 0.9427, 0.6059], ["H", "4c", 0.0226, 0.3506, 0.6052], ["H", "4c", 0.0368, 0.6585, 0.2972], ["H", "4c", 0.1246, 0.7958, 0.1207], ["H", "4c", 0.1168, 0.507, 0.0929]], "relaxed_in": "r²SCAN", "starting_structure": "a measured one from the Crystallography Open Database"}, "ground_state": {"method": "r²SCAN", "program": "our DFT code", "energy_above_hull_meV_per_atom": 27, "magnetic_order": "none"}, "run_times": {"this_property": ["Our DFT code, r²SCAN single point with Bader charges (42 atoms, 96 k-points): 35 s on 16 vCPUs (AMD EPYC)."]}}